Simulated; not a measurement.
{"film": "amorphous In–Ga–Zn oxide (In:Ga:Zn = 2:2:1)", "defect": "one N in place of an O", "series": "N atoms in place of O in amorphous In–Ga–Zn oxide (In:Ga:Zn = 2:2:1), from site to site", "method": "Plane-wave PAW DFT in our DFT code, at the one k-point (¼, ¼, ¼) and at the film's own fixed lattice. r²SCAN found the structures, with the middle of a smooth cutoff at 330 eV in the searches and then at 540 eV. HSE06, DD-PBE0 and HISS are single points at those structures, at 510 eV. DD-PBE0 has 1/ε∞ = 0.278 of exact exchange, by the film's calculated ε∞, and HISS is a double range-separated hybrid. An even number of electrons was relaxed without spin, and then tested for a lower magnetic state in r²SCAN, but not in the hybrids. \"HSE06, relaxed\" is no single point, but has each structure converged again in HSE06. At each charge DFT relaxed starting structures about the site. Where a first round of those gave a form of the wanted sort, with an even number of electrons, a learned potential proposed more. The lowest form of that sort was taken, which needn't be the lowest in the cell. Where hops were searched, it then settled, step by step, into any lower minimum that it reaches with its charge kept, either over less than 0.2 eV or, if that minimum is no hop away, by a way no higher than its lowest hop. The film wasn't annealed about it. At −1 it's the ion N³⁻ at the chosen O's site, or within 2.5 Å of it. At 0 that N has one hole, and at +1 it's bonded to a neighbouring O, wherever the two then lie. A lone N with two holes, or one that is bonded to several O, wasn't searched. A single hole counts as trapped if two atoms have at least 0.45 of its spin in r²SCAN, by Hirshfeld's moments. r²SCAN tends to spread a hole, and to distort the film too little about it. It may find none where a hybrid would, and the hybrids' single points may bind one too weakly. That, or a missed form, would make the correlation energy U too low. A formation energy has the Fermi level at the same method's conduction edge, counts N from ½N₂ and O from ½O₂ at rest, and has Kumagai and Oba's correction for a charge's images. A level (q/q′) is the Fermi level at which those charges' lowest forms tie. Unless they say otherwise, levels are counted from the same method's conduction edge in the perfect cell, with its atoms at rest, so a positive one is in the band. The valence edge is that cell's highest filled level, and a level under it means that the holes would rather be in the band. Two charges' forms may lie at different places, and what is calculated from both then includes the energy of that move. The edges are from a 2×2×2 mesh through Γ. Electrons that spread over more than a quarter of the atoms are the band's, and give no value. Atoms' charges and spins, lengths and harmonic wavenumbers are r²SCAN's, the last with all but the defect's own atoms held. A free energy adds the ideal gases, those atoms' modes and an O₂'s spin states, less the chosen O's three modes for each O of the film that those atoms include or replace, and no other change in the film's vibrations or edges. To see whether the glass itself had relaxed, each of r²SCAN's forms was undone and relaxed, which can miss a gain. A form one hop away wasn't, and may include one. It's the end of a hop that was recorded, and others may end lower. In, Ga and Zn count as bonded to O, F or N within 2.65, 2.35 and 2.5 Å, and to Cl within 0.35 more. Two anions are bonded within 2.1 Å, or 2.3 with Cl. A metal's count of O leaves out an added O₂. Its bond to O is broken or made if it passes that length by 0.15 Å on both sides. Coordinates are in Å from the middle of the defect's anions, or from the O that has most of a lone hole, as are a form's distances to the chosen site and to other forms. The film's change leaves out any atom that is added or taken out, with its bonds.", "film's_making": "The film is modelled by 8 cubic, periodic and stoichiometric cells of 168 atoms, with no surface and no hydrogen of their own. A learned potential cooled each from a melt, at 10 K/ps from 1,900 to 700 K, at no pressure. r²SCAN relaxed the cells to zero pressure, though a cube keeps a shear stress of about 1 GPa, and aged them: it put a vacancy (neutral, and +2) or a proton at each O, or a hydride beside each metal atom, relaxed, undid that and relaxed again, and kept any form that was over 0.04 eV lower with no O–O or metal–metal bond. A wider search can still find lower ones. A sputtered or ALD film isn't made so, and its structure may differ.", "known_errors": "At 30 sites of ten such defects in three compositions, r²SCAN's search was repeated with up to twice the starts and other random shakes. Of their 55 forms, 51 kept their energy within 0.05 eV. The other four differed by 0.3 to 0.5 eV (20 to 35% of r²SCAN's mean gap), two each way, so a search can miss a lower form. In cells four times as large, relaxed again in r²SCAN at the lower cutoff and with no new search, 55 formation energies moved by 0.13 eV, and 39 levels by 0.12 (root mean squares; both about 9% of that gap). Those of charged added O, of two holes and of two trapped electrons moved by up to 0.5. At the same structures, 16 r²SCAN levels differed in VASP by 0.04 eV, and 47 formation energies by 0.08 (root mean squares; 3 and 6% of that gap). From each method's conduction edge, 27 two-electron levels of added O, and of N, F or Cl in an O's place, lay on average 0.60 eV higher in r²SCAN than in the RPA with G₀W₀'s edge, and 0.42 higher in HSE06 (20 and 14% of G₀W₀'s gap). DD-PBE0's and HISS's differed from the RPA's by 2 and 4% of it (root mean squares).", "lab_check": "No energy or level of this defect in an amorphous film was compared with a measurement, so those and their trends with composition are unchecked. In crystals, the enthalpies of making Zn₃N₂, GaN and InN from their metals' oxides and N₂, with O₂ given off, were compared with measured ones, at 298 K and with r²SCAN's harmonic modes. HSE06's were 8% too low (0.39 eV for each N; a root mean square), which misses our bar of 0.2 eV, DD-PBE0's 8%, r²SCAN's 6% and HISS's 3%. HSE06's changes between metals were off by 22% of the measured changes, within our bar of 50%. In crystalline ZnO, the (0/−1) level's depth under the conduction edge was compared with a measured optical threshold. HSE06's was 45% too shallow (0.95 eV), which misses our bar of 0.3 eV, r²SCAN's 72%, DD-PBE0's 30% and HISS's 27%, though a threshold can overstate a level's depth. There HSE06 puts most of the neutral form's hole on N, as is observed. The level's change between oxides is unchecked. HSE06's gap of amorphous InGaZnO₄ is 21% under measured ones, and DD-PBE0's and HISS's are 8 to 9% over.", "cell": {"atoms": "In28 Ga28 Zn14 O98", "side_Å": 12.9, "film's_density_g/cm³": 5.88}, "site": "cell 2, site 108 (In3), an O that was chosen at random, apart from its cell's others", "that_O_in_the_perfect_film": {"its_metals_(and_how_many_O_each_has)": "In at 2.04 Å (5 O), In at 2.06 Å (5 O), In at 2.07 Å (6 O)", "Bader_charge_e": -1.3, "electron's_potential_energy_over_the_mean_at_O_eV": 0.27, "atoms_within_3.5_Å_of_it_xyz": "O 0.00 0.00 0.00; In -1.82 0.52 0.76; In 0.82 -1.87 -0.23; In 0.67 1.80 -0.79; Ga 1.52 0.36 2.12; O 1.48 -1.48 1.77; O 0.88 -1.22 -2.37; O 1.88 1.87 1.05; O -0.61 1.46 -2.40; O -0.89 2.60 0.90; O -0.18 0.57 2.93; Ga -0.68 -0.37 -2.95; O -2.39 -1.41 1.41; O 2.59 1.14 -1.52; O -0.84 -3.04 -0.63; O -2.99 0.84 -0.90"}, "cell's_gap_eV": {"r²SCAN": 1.3, "HSE06": 2.39, "DD-PBE0": 3.36, "HISS": 3.34, "HSE06, relaxed": 2.47}, "calculated_static_permittivity_in_the_correction": 12.5, "charges": [{"charge": "+1", "starting_structures": "33", "it_is": "N bonded to an O", "bonds": ["O–N at 1.540 Å"], "its_anions": [{"atom": "O", "its_metals_(and_how_many_O_each_has)": "Ga at 1.85 Å (4 O), In at 2.30 Å (4 O)", "Bader_charge_e": -0.88}, {"atom": "N", "its_metals_(and_how_many_O_each_has)": "In at 2.13 Å (4 O), In at 2.14 Å (4 O), In at 2.18 Å (5 O)", "Bader_charge_e": -0.91}], "from_the_chosen_site_Å": 1.14, "film's_change": {"furthest_move": "In by 1.06 Å", "move_over_0.5_Å": "1 In and 2 O", "bonds_broken": "2 In–O", "bonds_made": "1 In–O"}, "atoms_within_3.5_Å_xyz": "O 0.51 -0.25 0.52; N -0.51 0.25 -0.52; In 0.00 -1.70 -1.19; Ga 1.00 1.23 1.52; In 0.00 2.14 -1.47; In -2.44 0.92 0.12; O -0.74 1.22 2.32; O 1.27 2.58 0.29; O 1.87 -2.41 -1.07; O 0.17 -0.78 -3.19; O 3.27 0.64 0.32; O -3.11 -1.00 0.77; O 1.92 1.61 -2.25; O -1.61 3.04 0.21; O -1.85 -2.47 -1.63", "its_own_atoms'_wavenumbers_cm⁻¹": [798, 604, 543, 513, 277, 209], "highest_filled_Kohn–Sham_level,_where_it's_over_the_valence_edge_and_lies_at_the_defect,_from_the_conduction_edge_eV": {"r²SCAN": -1.06, "HSE06": -2.05, "DD-PBE0": -3.01, "HISS": -2.95, "HSE06, relaxed": -2.09}, "formation_energy_eV": {"r²SCAN": 5.89, "HSE06": 5.9, "DD-PBE0": 6.32, "HISS": 6.46, "HSE06, relaxed": 5.91}, "of_which_the_images'_correction_in_r²SCAN_eV": 0.1, "to_add_for_a_free_energy_eV": {"against": "1 bar of N₂ and 0.2 bar of O₂"}}, {"charge": "0", "starting_structures": "7, of which 1 shared their charge with a band, or had no bond to hold it", "its_anions": [{"atom": "N", "its_metals_(and_how_many_O_each_has)": "In at 2.07 Å (4 O), In at 2.08 Å (4 O), In at 2.11 Å (5 O)", "Bader_charge_e": -1.14, "spin": 0.77}], "atoms_with_at_least_0.1_of_the_hole's_spin": [{"atom": "N", "its_metals_(and_how_many_O_each_has)": "In at 2.07 Å (4 O), In at 2.08 Å (4 O), In at 2.11 Å (5 O)", "Bader_charge_e": -1.14, "spin": 0.77, "is_the_defect's_own_atom": true}], "from_the_chosen_site_Å": 0.11, "film's_change": {"furthest_move": "Ga by 0.12 Å"}, "atoms_within_3.5_Å_xyz": "N 0.00 0.00 0.00; In -1.82 0.55 0.82; In 0.88 -1.88 -0.17; In 0.74 1.84 -0.71; O 0.97 -1.18 -2.34; O 1.56 -1.41 1.85; O -0.56 1.48 -2.33; Ga 1.68 0.41 2.26; O 1.95 1.90 1.14; O -0.84 2.67 1.00; Ga -0.61 -0.34 -2.91; O -0.06 0.62 3.02; O -2.38 -1.40 1.49; O -0.79 -3.04 -0.56; O -2.98 0.89 -0.83; O 2.67 1.24 -1.47", "formation_energy_eV": {"r²SCAN": 4.83, "HSE06": 4.86, "DD-PBE0": 4.87, "HISS": 4.96, "HSE06, relaxed": 4.86}}, {"charge": "−1", "starting_structures": "25", "it_is": "a nitride ion", "its_anions": [{"atom": "N", "its_metals_(and_how_many_O_each_has)": "Ga at 1.98 Å (4 O), In at 2.07 Å (4 O), In at 2.07 Å (4 O), In at 2.14 Å (5 O)", "Bader_charge_e": -1.54}], "from_the_chosen_site_Å": 0.69, "film's_change": {"furthest_move": "Ga by 0.43 Å"}, "atoms_within_3.5_Å_xyz": "N 0.00 0.00 0.00; Ga -0.41 -0.14 -1.94; In 1.13 -1.70 0.32; In -1.56 0.59 1.22; In 0.94 1.91 -0.20; O 1.43 -1.11 -1.88; O -0.35 1.89 -1.84; O -2.79 1.06 -0.36; O -0.43 -3.08 0.07; O -0.58 2.74 1.48; O -2.08 -1.33 2.01; O 1.81 -1.28 2.33; O -1.93 -1.14 -2.45; O 2.18 1.94 1.61; O 2.92 1.36 -0.99; Ga 1.97 0.51 2.78", "its_own_atoms'_wavenumbers_cm⁻¹": [730, 612, 468], "highest_filled_Kohn–Sham_level,_where_it's_over_the_valence_edge_and_lies_at_the_defect,_from_the_conduction_edge_eV": {"HSE06": -1.93, "DD-PBE0": -2.87, "HISS": -2.76, "HSE06, relaxed": -1.99}, "formation_energy_eV": {"r²SCAN": 4.02, "HSE06": 3.75, "DD-PBE0": 3.37, "HISS": 3.57, "HSE06, relaxed": 3.72}, "of_which_the_images'_correction_in_r²SCAN_eV": 0.11, "to_add_for_a_free_energy_eV": {"against": "1 bar of N₂ and 0.2 bar of O₂", "100 °C": -0.04}}], "between_the_charges'_forms_in_r²SCAN_Å": {"+1 and 0": 1.2, "+1 and −1": 1.7, "0 and −1": 0.6}, "levels_from_the_conduction_edge_eV": {"(+1/−1)": {"r²SCAN": -0.94, "HSE06": -1.08, "DD-PBE0": -1.47, "HISS": -1.45, "HSE06, relaxed": -1.09}, "(+1/0)": {"r²SCAN": -1.07, "HSE06": -1.04, "DD-PBE0": -1.45, "HISS": -1.5, "HSE06, relaxed": -1.05}, "(0/−1)": {"r²SCAN": -0.81, "HSE06": -1.11, "DD-PBE0": -1.5, "HISS": -1.39, "HSE06, relaxed": -1.14}}, "those_levels_over_the_valence_edge_eV": {"(+1/−1)": {"r²SCAN": 0.37, "HSE06": 1.31, "DD-PBE0": 1.88, "HISS": 1.9, "HSE06, relaxed": 1.38}, "(+1/0)": {"r²SCAN": 0.24, "HSE06": 1.35, "DD-PBE0": 1.91, "HISS": 1.84, "HSE06, relaxed": 1.43}, "(0/−1)": {"r²SCAN": 0.49, "HSE06": 1.28, "DD-PBE0": 1.86, "HISS": 1.95, "HSE06, relaxed": 1.33}}, "correlation_energy_U,_the_second_electron's_level_less_the_first's_eV": {"r²SCAN": 0.26, "HSE06": -0.07, "DD-PBE0": -0.05, "HISS": 0.11, "HSE06, relaxed": -0.1}, "stablest_of_these_charges_at_the_conduction_edge,_before_any_hop": {"r²SCAN": "−1", "HSE06": "−1", "DD-PBE0": "−1", "HISS": "−1", "HSE06, relaxed": "−1"}, "those_methods_agree_on_it": true, "note_on_the_runs": "A run of rough relaxations has up to four, with the time of all and the steps of the longest.", "run_times": ["rough r²SCAN relaxations of a search, in our DFT code, 32 runs (168 atoms): 81 to 1,207 s each on 4 vCPUs (AMD EPYC, Intel Xeon).", "relaxations with a learned potential, and not DFT, 2 runs (168 atoms): 8 s each on one shared H100.", "r²SCAN relaxation and single point, in our DFT code, 5 runs (168 atoms): 149 to 323 s each on 8 vCPUs (AMD EPYC).", "single points in HSE06, DD-PBE0, HISS, with the search for lower states, in our DFT code, 3 runs (168 atoms): 41 to 107 s each on one H100.", "HSE06 relaxation and single point, in our DFT code, 3 runs (168 atoms): 25 to 54 s each on one H100.", "r²SCAN force constants by finite differences, in our DFT code, 3 runs (168 atoms): 298 to 808 s each on 8 vCPUs (AMD EPYC, Intel Xeon).", "the molecule N₂ in each method, with its modes, in our DFT code (2 atoms): 272 s on 8 vCPUs (Intel Xeon).", "the molecule O₂ in each method, in our DFT code (2 atoms): 53 s on one H100.", "rough r²SCAN relaxations of a search, in our DFT code (168 atoms): 40 s on 8 vCPUs (AMD EPYC).", "single points in HSE06, DD-PBE0, HISS, with the search for lower states, in our DFT code (168 atoms): 48 s on one H200.", "HSE06 relaxation and single point, in our DFT code (168 atoms): 29 s on one H200.", "single points in r²SCAN, HSE06, DD-PBE0, HISS, with the search for lower states, in our DFT code (168 atoms): 144 s on one H200.", "single points in HSE06, with the search for lower states, in our DFT code (168 atoms): 38 s on one H200."]}